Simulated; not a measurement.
{"series": "Core levels after a step on bare W(110): a precursor of Si dissociates at its bond to Cl", "what_changes": "the rest of the precursor", "about": "These values are gathered from the members' own records, and the series may have further members that aren't given here. A pair of members is compared in the methods that have both. The methods disagree on it if two put it in opposite orders, each by more than any stated margin, and it's otherwise too close to tell if one is within that margin. Signs are counted likewise. A percentage is null where the mean size is within the margin. Agreement between methods doesn't show that they're right.", "quantities": [{"quantity": "Si 2p3/2 binding energy from the Fermi level, in eV", "methods_and_checks": ["Plane-wave PAW DFT in VASP 6.6.1, as the difference of total energies with and without a core hole, corrected on a surface for the hole's periodic images. Each functional takes the same structure, which r²SCAN+rVV10 in our DFT code relaxed, mostly from a learned potential's proposal. Each element's binding energies are tied to one measured line, so the functionals' agreement on their size shows little, and it's their changes between members that test them. The runs have a frozen core, and on our test molecules r²SCAN's 2p shifts of Al, Si, P and S were on average 6 to 7% larger than all-electron PySCF's, by up to 0.6 eV, and some metals' were off by as large a share or more. A small shift whose initial- and final-state parts nearly cancel can be off by a larger one. A member with unlike atoms of an element gives the sort that its note names. Unless the quantity names an element, that atom can be of another element from one member to the next, as the one that binds comes first. Outside metals each face has its own zero, its vacuum level, so a change of binding energy between faces includes that of their potentials, and spectra wouldn't show it as it stands. Members can differ in their site and coverage, and their own records have the known errors."], "members": [{"member": "SiCl₄", "note": "2p3/2 of Si in Cl3Si, bonded to 3 Cl, and to 3 W of the surface; its own record has a doubt; its sort is unchecked against measurements", "r²SCAN": 101.31, "RPBE": 101.25, "PBEsol": 101.29}, {"member": "SiH₂Cl₂", "note": "2p3/2 of Si in ClH2Si, bonded to 2 H and Cl, and to 3 W of the surface; its sort is unchecked against measurements", "r²SCAN": 100.43, "RPBE": 100.42, "PBEsol": 100.48}], "agreement": {"margin": 0.1, "all methods": {"on_each_member's_sign": {"agree": 2, "disagree": 0}, "on_each_pair's_order": {"agree": 1, "disagree": 0}}, "RPBE against r²SCAN": {"on_each_member's_sign": {"agree": 2, "disagree": 0}, "on_each_pair's_order": {"agree": 1, "disagree": 0}, "mean_difference": -0.035, "mean_absolute_difference_as_percent_of_the_mean_size": 0.0, "mean_absolute_difference_in_changes_between_members_as_percent_of_their_mean_size": 5.7}, "PBEsol against r²SCAN": {"on_each_member's_sign": {"agree": 2, "disagree": 0}, "on_each_pair's_order": {"agree": 1, "disagree": 0}, "mean_difference": 0.015, "mean_absolute_difference_as_percent_of_the_mean_size": 0.0, "mean_absolute_difference_in_changes_between_members_as_percent_of_their_mean_size": 8.0}}}, {"quantity": "Cl 2p3/2 binding energy from the Fermi level, in eV", "methods_and_checks": ["Plane-wave PAW DFT in VASP 6.6.1, as the difference of total energies with and without a core hole, corrected on a surface for the hole's periodic images. Each functional takes the same structure, which r²SCAN+rVV10 in our DFT code relaxed, mostly from a learned potential's proposal. Each element's binding energies are tied to one measured line, so the functionals' agreement on their size shows little, and it's their changes between members that test them. The runs have a frozen core, and on our test molecules r²SCAN's 2p shifts of Al, Si, P and S were on average 6 to 7% larger than all-electron PySCF's, by up to 0.6 eV, and some metals' were off by as large a share or more. A small shift whose initial- and final-state parts nearly cancel can be off by a larger one. A member with unlike atoms of an element gives the sort that its note names. Unless the quantity names an element, that atom can be of another element from one member to the next, as the one that binds comes first. Outside metals each face has its own zero, its vacuum level, so a change of binding energy between faces includes that of their potentials, and spectra wouldn't show it as it stands. Members can differ in their site and coverage, and their own records have the known errors."], "members": [{"member": "SiCl₄", "note": "2p3/2 of Cl, bonded to 3 W of the surface; its own record has a doubt; its sort is unchecked against measurements", "r²SCAN": 199.53, "RPBE": 199.58, "PBEsol": 199.61}, {"member": "SiH₂Cl₂", "note": "2p3/2 of Cl, bonded to 3 W of the surface; its sort is unchecked against measurements", "r²SCAN": 199.63, "RPBE": 199.66, "PBEsol": 199.69}], "agreement": {"margin": 0.1, "all methods": {"on_each_member's_sign": {"agree": 2, "disagree": 0}, "on_each_pair's_order": {"agree": 0, "disagree": 0, "too_close_to_tell": 1}}, "RPBE against r²SCAN": {"on_each_member's_sign": {"agree": 2, "disagree": 0}, "on_each_pair's_order": {"agree": 0, "disagree": 0, "too_close_to_tell": 1}, "mean_difference": 0.04, "mean_absolute_difference_as_percent_of_the_mean_size": 0.0, "mean_absolute_difference_in_changes_between_members_as_percent_of_their_mean_size": null}, "PBEsol against r²SCAN": {"on_each_member's_sign": {"agree": 2, "disagree": 0}, "on_each_pair's_order": {"agree": 0, "disagree": 0, "too_close_to_tell": 1}, "mean_difference": 0.07, "mean_absolute_difference_as_percent_of_the_mean_size": 0.0, "mean_absolute_difference_in_changes_between_members_as_percent_of_their_mean_size": null}}}, {"quantity": "shift from the substrate's own line, of a surface atom that the species has changed, in eV", "methods_and_checks": ["Plane-wave PAW DFT in VASP 6.6.1, as the difference of total energies with and without a core hole, corrected on a surface for the hole's periodic images. Each functional takes the same structure, which r²SCAN+rVV10 in our DFT code relaxed, mostly from a learned potential's proposal. Each element's binding energies are tied to one measured line, so the functionals' agreement on their size shows little, and it's their changes between members that test them. The runs have a frozen core, and on our test molecules r²SCAN's 2p shifts of Al, Si, P and S were on average 6 to 7% larger than all-electron PySCF's, by up to 0.6 eV, and some metals' were off by as large a share or more. A small shift whose initial- and final-state parts nearly cancel can be off by a larger one. A member with unlike atoms of an element gives the sort that its note names. Unless the quantity names an element, that atom can be of another element from one member to the next, as the one that binds comes first. Outside metals each face has its own zero, its vacuum level, so a change of binding energy between faces includes that of their potentials, and spectra wouldn't show it as it stands. Members can differ in their site and coverage, and their own records have the known errors."], "members": [{"member": "SiCl₄", "note": "4f7/2 of surface W bonded to 10 W, and to Si of the species; its own record has a doubt; its sort is unchecked against measurements", "r²SCAN": -0.53, "RPBE": -0.49, "PBEsol": -0.48}, {"member": "SiH₂Cl₂", "note": "4f7/2 of surface W bonded to H and 10 W, and to Si of the species; its sort is unchecked against measurements", "r²SCAN": -0.26, "RPBE": -0.25, "PBEsol": -0.26}], "agreement": {"margin": 0.1, "all methods": {"on_each_member's_sign": {"agree": 2, "disagree": 0}, "on_each_pair's_order": {"agree": 1, "disagree": 0}}, "RPBE against r²SCAN": {"on_each_member's_sign": {"agree": 2, "disagree": 0}, "on_each_pair's_order": {"agree": 1, "disagree": 0}, "mean_difference": 0.025, "mean_absolute_difference_as_percent_of_the_mean_size": 6.3, "mean_absolute_difference_in_changes_between_members_as_percent_of_their_mean_size": 11.1}, "PBEsol against r²SCAN": {"on_each_member's_sign": {"agree": 2, "disagree": 0}, "on_each_pair's_order": {"agree": 1, "disagree": 0}, "mean_difference": 0.025, "mean_absolute_difference_as_percent_of_the_mean_size": 6.3, "mean_absolute_difference_in_changes_between_members_as_percent_of_their_mean_size": 18.5}}}]}